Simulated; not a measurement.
{"formula": "SrMgCr2O8", "space_group": "P-3m1", "property": "band gap", "method": {"name": "HSE06, without phonons or spin–orbit coupling, but for the values that name the coupling", "program": "dft", "known_error": "We have no test on chromates, and in our tests on 35 oxides of other early transition metals with wide gaps, HSE06 lay 1.0 eV above the measured edge of absorption on average."}, "notes": ["The chromate ion also absorbs light below this gap, by an excitation within the ion, so the gap is no edge of absorption.", "HSE06's band edges were sought on its k-mesh, at points where the ground state's bands lie at or near their edges, and where its own levels pointed to a narrower gap. So a place that symmetry doesn't fix is usually taken from those bands, and is only rough.", "Coordinates of k are in the reciprocal axes of the conventional cell."], "structure": {"cell": {"a": 5.418, "c": 6.842}, "sites": [["Sr", "1a", 0, 0, 0], ["Mg", "1b", 0, 0, 0.5], ["Cr", "2d", "1/3", "2/3", 0.2312], ["O", "2d", "1/3", "2/3", 0.9947], ["O", "6i", 0.1671, 0.8329, 0.3063]], "relaxed_in": "r²SCAN", "starting_structure": "a calculated one from the Alexandria database"}, "values": {"band_gap_eV": 3.93, "gap_type": "indirect", "valence_top_at": "Γ", "conduction_bottom_at": "near k = (0, 0.39, 0.32)", "least_direct_gap_eV": 4.02, "least_direct_gap_at": "Γ", "band_gap_with_spin_orbit_eV": 3.93}, "ground_state": {"method": "r²SCAN", "program": "dft", "energy_above_hull_meV_per_atom": 22, "band_gap_eV": 2.82, "magnetic_order": "none"}, "notes_on_the_results": {"notes": ["Spin–orbit coupling doesn't change the gap in r²SCAN on this structure, and so is taken not to change HSE06's."]}, "run_times": {"this_property": ["HSE06 single point with band energies (12 atoms, 72 k-points, bands at 1 k-point): 28 s on 16 vCPUs (AMD EPYC).", "r²SCAN+SOC single point with band energies (12 atoms, 72 k-points, with a search for the band edges over many further k-points): 10 s on 16 vCPUs (AMD EPYC).", "Together these used 10 vCPU-minutes.", "Of these, the runs added for a study of the band edges with spin–orbit coupling (methods run: r²SCAN+SOC) used 2.7 vCPU-minutes.", "A calculation may also rest on runs that weren't added for it."]}}